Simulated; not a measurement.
{"formula": "BaAu11Ge", "space_group": "C2/m", "property": "relaxed structure and formation energy", "method": {"name": "r²SCAN", "program": "dft", "known_error": "On alloys and other crystals with few anions or none in our tests, it missed measured formation enthalpies by 0.05 eV per atom and volumes by 1.5% on average. Its competing phases and elements may have used any of our builds. Put on one zero, their energies agreed within 0.13 meV per atom in nine of ten, but about one magnetic run in fifty ended in another state."}, "notes": ["A learned potential took the relaxation's first steps, and DFT finished it. No distortion of lower symmetry was looked for, except any that an order of spins or orbitals brings, so the crystal may be unstable against one.", "The values with spin–orbit coupling rest on a further run, with no atom moved. All the others leave it out.", "The hull is built from a list of measured and predicted phases of these elements, in the same method. Most of those were relaxed by a learned potential and then loosely by DFT, which in a few left the potential's cell as it was.", "In our tests the cohesive energies of 22 transition metals missed by 0.4 eV per atom on average, and a compound carries its elements' errors in proportion.", "The states at the Fermi level are averaged over about 0.1 eV.", "A label such as Au1 counts that element's sites, in the structure's order.", "The formation energy is relative to bcc Ba, fcc Au and diamond Ge.", "Our list of phases has no other structure of this formula, so none was compared."], "structure": {"cell": {"a": 5.559, "b": 13.204, "c": 7.224, "beta": 104.31}, "sites": [["Ba", "2a", 0, 0, 0], ["Au", "2c", 0, 0, 0.5], ["Au", "4e", 0.25, 0.25, 0], ["Au", "8j", 0.0672, 0.3912, 0.2263], ["Au", "8j", 0.1193, 0.1845, 0.3484], ["Ge", "2d", 0, 0.5, 0.5]], "relaxed_in": "r²SCAN", "before_relaxation": {"source": "a guess, made by putting other elements into a known structure and scaling its cell", "space_group": "C2/m", "cell": {"a": 5.539, "b": 13.517, "c": 7.331, "beta": 105.11}, "sites": [["Ba", "2a", 0, 0, 0], ["Au", "2c", 0, 0, 0.5], ["Au", "4e", 0.25, 0.25, 0], ["Au", "8j", 0.0716, 0.3933, 0.2212], ["Au", "8j", 0.1258, 0.1827, 0.3479], ["Ge", "2d", 0, 0.5, 0.5]]}}, "values": {"formation_energy_eV_per_atom": -0.192, "energy_above_hull_meV_per_atom": 42, "cohesive_energy_eV_per_atom": 3.54, "band_gap_eV": 0.0, "states_at_fermi_level_per_eV_per_atom": 0.25, "unenhanced_sommerfeld_coefficient_mJ_per_K2_per_mol_of_atoms": 0.6, "density_g_per_cm3": 15.36, "volume_Å3_per_atom": 19.76, "magnetic_order": "none", "formation_energy_with_spin_orbit_eV_per_atom": -0.189, "band_gap_with_spin_orbit_eV": 0.0, "states_at_fermi_level_with_spin_orbit_per_eV_per_atom": 0.27, "dimensions_of_bonding": 3, "is_polar": false, "nearest_neighbours_Å": {"Au–Ge": 2.55, "Au–Au": 2.78, "Ba–Au": 3.45}, "neighbours": {"Ba": "18 Au at 3.45 to 3.61 Å", "Au1": "2 Ge at 2.78 Å, 8 Au (4 at 2.82 and 4 at 3.07 Å) and 2 Ba at 3.61 Å", "Au2": "10 Au at 2.78 to 2.96 Å and 2 Ba at 3.58 Å [icosahedron]", "Au3": "1 Ge at 2.55 Å, 9 Au at 2.80 to 3.29 Å and 2 Ba at 3.48 and 3.53 Å", "Au4": "11 Au at 2.82 to 3.29 Å, 1 Ge at 3.24 Å and 1 Ba at 3.45 Å", "Ge": "10 Au (4 at 2.55, 2 at 2.78 and 4 at 3.24 Å)"}, "shortest_distances_of_other_pairs_Å": {"Ba–Ge": 3.98}, "lowest_mixture_of_other_formulas": [{"formula": "BaAu13", "space_group": "Fm-3c", "share_of_atoms": 0.538, "formation_energy_eV_per_atom": -0.215, "structure_is_by_analogy": true}, {"formula": "BaAu5Ge2", "space_group": "Pnma", "share_of_atoms": 0.308, "formation_energy_eV_per_atom": -0.386, "structure_is_from": "the Materials Project"}, {"formula": "Au", "share_of_atoms": 0.154}], "energy_above_that_mixture_meV_per_atom": 42}, "notes_on_the_results": {"notes": ["No lower state came from starting with parallel spins."]}, "run_times": {"relaxation_and_ground_state": ["The learned potential PET-MAD, first guess at the structure, which DFT may not use (13 atoms): 16 s on 4 vCPUs (Intel Xeon).", "r²SCAN single point, 2 runs (13 atoms): 25 s (144 k-points, light settings) and 38 s (45 k-points, spin-polarised) on 4 vCPUs (Intel Xeon).", "r²SCAN single point, 3 runs (13 atoms): from 7 s (144 k-points, spin-polarised, light settings) to 20 s (375 k-points) on 16 vCPUs, summing to 36 s.", "r²SCAN relaxation (13 atoms, 160 k-points, 6 steps): 19 s on 16 vCPUs (Intel Xeon).", "r²SCAN single point with band energies (13 atoms, 160 k-points, bands at 294 k-points): 46 s on 16 vCPUs (Intel Xeon).", "r²SCAN single point with density of states (13 atoms, 80 k-points, 640-point k-mesh for the density of states): 19 s on 16 vCPUs (AMD EPYC).", "r²SCAN+SOC single point with density of states (13 atoms, 80 k-points, 640-point k-mesh for the density of states): 62 s on 16 vCPUs (AMD EPYC).", "Together these used 54 vCPU-minutes."]}}